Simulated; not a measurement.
{"material": "amorphous As₂₉Ge₂₈Se₄₃", "nominal_atomic_percent": {"As": 29.0, "Ge": 28.0, "Se": 43.0}, "how_its_cells_were_made": "A learned potential (a NEP) cooled 6 melts of about 100 atoms (starting temperature 1200 K) at 0.7 K/ps, under 0.3 GPa, and another, PET-MAD, annealed them. VASP, in r²SCAN+rVV10 without spin, then relaxed each glass's atoms and volume at 0 K. The melts were cooled under a load, which was chosen to bring six trial glasses near their measured densities. So fast a quench leaves more disorder than a real glass has, and the composition may really crystallise or unmix.", "cells": 6, "density": {"method": "The volume that VASP's r²SCAN+rVV10 gave after the learned potential's quench.", "known_error": "It was about 4% under the measured density in 32 chalcogenide glasses and films.", "g_per_cm3": 4.55}, "thermal_conductivity": {"method": "Calculated by the harmonic theory of Allen and Feldman, in r²SCAN+rVV10 without spin, by our plane-wave PAW DFT code. That relaxed each cell's atoms again at its volume, to 0.003 eV/Å, and found its force constants by perturbation theory, at 300 eV and Γ. They were interpolated to 4×4×4 wavevectors, with the long-ranged forces of the Born charges. A mode's diffusivity sums its couplings to the others by the heat flux, and we gave that sum's delta function a Gaussian's standard deviation of 0.42 to 0.46 meV, which is four spacings of the lower half of the modes. The modes have Bose–Einstein statistics, and the structure is frozen at every temperature. Anharmonicity, the long free paths of sound waves, any electrons' heat and a film's interfaces are left out.", "known_error": "It usually reads low, and it failed its check on changes. For about 35 chalcogenide glasses and films at room temperature, it gave a median of about 0.75 of the measured value, and 0.6 to 1.15 for eight in ten. Most bulk selenides read about 0.7, as did Ge₂Sb₂Te₅, the best-measured film, while one laboratory's films and two Te-rich glasses mostly read high. It followed the changes among bulk Ge–Ga–Se glasses, but among like tellurides it did worse than assuming none. Other temperatures are unchecked, and many such glasses soften or crystallise below 600 K.", "numerical_tests": "In tests on about ten chalcogenide cells, another k-point moved the value at 300 K by up to 4%, and the recommended 500 eV by about 1% at most. Leaving out the Born charges' forces lowered it by 2 to 6%. VASP's force constants, with our own sum, gave 7% more in one cell. Twice the atoms moved GeSe₂'s by −1 ± 3%.", "at_300_k_w_per_m_k": 0.169, "its_standard_error_over_the_cells": 0.004, "by_cell_at_300_k_w_per_m_k": {"1": 0.158, "2": 0.166, "3": 0.184, "4": 0.179, "5": 0.165, "6": 0.164}, "thermal_diffusivity_at_300_k_mm2_per_s": 0.12, "by_temperature_w_per_m_k": {"100 K": 0.15, "150 K": 0.161, "200 K": 0.166, "250 K": 0.168, "300 K": 0.169, "400 K": 0.171, "500 K": 0.172, "600 K": 0.172}}, "minimum_thermal_conductivity": {"method": "Cahill and Pohl's formula, for comparison, with the speeds of sound from Voigt's averages of VASP's r²SCAN+rVV10 elastic constants. For those a learned potential proposed how the ions follow a strain.", "known_error": "It reads high. For about 35 chalcogenides, the value at 300 K was a median 1.3 times the measured one, and 1.1 to 2.1 for eight in ten. Such cells' Young's moduli average about 14% under the measured ones, so the speeds are probably a little low.", "longitudinal_and_transverse_speeds_km_per_s": [2.61, 1.42], "at_300_k_w_per_m_k": 0.33, "at_high_temperature_w_per_m_k": 0.33}, "thermodynamics": {"method": "Our harmonic sums over the same r²SCAN+rVV10 modes of our DFT code, at constant volume.", "known_error": "They weren't checked against measurements. They leave out anharmonicity, expansion, the glass transition and the configurational entropy.", "heat_capacity_j_per_g_k": {"100 K": 0.219, "150 K": 0.267, "200 K": 0.29, "250 K": 0.303, "300 K": 0.31, "400 K": 0.318, "500 K": 0.321, "600 K": 0.323}, "vibrational_entropy_at_300_k_j_per_k_and_mole_of_atoms": 38.8, "zero_point_energy_mev_per_atom": 28.4}, "vibrations": {"method": "Our sums over the same harmonic r²SCAN+rVV10 modes and Allen–Feldman diffusivities of our DFT code, with the cells pooled. A participation ratio is 1 where all atoms share a mode's energy equally.", "known_error": "They weren't checked against measurements. In four cells of various glasses, VASP's wavenumbers agreed within about 5 cm⁻¹ (root mean square). So small a cell describes the lowest band poorly, and overstates a localised mode's participation ratio.", "columns": ["per cent of the modes", "their mean diffusivity in mm²/s", "per cent of the conductivity at 300 K", "their mean participation ratio at Γ", "per cent of the infrared intensity at Γ, by the Born charges of every cell"], "by_wavenumber_per_cm": {"0 to 20": [1.3, 0.689, 8.0, 0.26, 0.1], "20 to 40": [6.6, 0.348, 20.2, 0.45, 0.9], "40 to 60": [9.0, 0.246, 19.4, 0.45, 1.2], "60 to 80": [10.4, 0.185, 16.8, 0.46, 2.7], "80 to 100": [10.4, 0.139, 12.6, 0.47, 3.6], "100 to 120": [8.3, 0.116, 8.3, 0.45, 3.7], "120 to 140": [5.8, 0.08, 3.9, 0.35, 3.1], "140 to 160": [2.8, 0.032, 0.7, 0.16, 3.8], "160 to 180": [3.5, 0.026, 0.7, 0.14, 5.5], "180 to 200": [5.1, 0.028, 1.2, 0.15, 6.3], "200 to 220": [6.0, 0.022, 1.1, 0.14, 9.8], "220 to 240": [7.4, 0.025, 1.5, 0.16, 16.2], "240 to 260": [9.1, 0.037, 2.6, 0.21, 17.6], "260 to 280": [7.2, 0.033, 1.8, 0.18, 13.1], "280 to 300": [5.4, 0.024, 1.0, 0.12, 8.5], "300 to 320": [1.6, 0.01, 0.1, 0.06, 3.0], "320 to 340": [0.1, 0.007, 0.0, 0.02, 0.8]}}, "dielectric_response": {"method": "Perturbation theory in r²SCAN+rVV10 by our DFT code, on one shifted k-point, with the ions' part from the harmonic modes at Γ. One soft mode can dominate that part in a cell, so these are medians over every cell.", "known_error": "These weren't checked against measurements, and defect levels in a quenched cell's gap can inflate them. In 99 chalcogenide cells the electronic constant was a median 6% above that of a method in VASP, and the static one 9%. In every cell, the program warned that the k-points may be too few for this response.", "electronic_dielectric_constant": 9.39, "static_dielectric_constant": 13.4, "mean_born_charges_e": {"As": 0.21, "Ge": 2.14, "Se": -1.51}}, "run_times": ["r²SCAN+rVV10 relaxation, perturbation theory with a field and Allen–Feldman sums in our DFT code, 6 runs (97 to 103 atoms): 942 to 1,190 s each on 16 vCPUs (AMD EPYC)."]}